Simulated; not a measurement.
{"material": "amorphous Al₄₈Li₃₅Si₁₇ oxide", "nominal_atomic_percent": {"Al": 21.48, "Li": 15.66, "O": 55.26, "Si": 7.61}, "how_its_cells_were_made": "The learned potential PET-MAD-S 1.6 cooled 6 melts of about 102 atoms (starting temperature 3200 to 4100 K) at 88 to 110 K/ps, with its pressure corrected to DFT's, to 45% of their starting temperature, and then to 300 K in a few ps. VASP, in r²SCAN+rVV10 without spin, then relaxed each glass's atoms and volume at 0 K. Springs kept the hot anions from pairing. So fast a quench leaves more disorder than a real glass has, and the composition may really crystallise or unmix.", "cells": 6, "density": {"method": "The volume that VASP's r²SCAN+rVV10 gave after the learned potential's quench.", "known_error": "It was 4% from the measured density (root mean square) in 45 oxide glasses and dense films.", "g_per_cm3": 2.6}, "thermal_conductivity": {"method": "Calculated by the harmonic theory of Allen and Feldman, in r²SCAN+rVV10 without spin, by our plane-wave PAW DFT code. That relaxed each cell's atoms again at its volume, to 0.003 eV/Å, and found its force constants by perturbation theory, at 500 eV and Γ. They were interpolated to 4×4×4 wavevectors, with the long-ranged forces of the Born charges. A mode's diffusivity sums its couplings to the others by the heat flux, and we gave that sum's delta function a Gaussian's standard deviation of 1.4 meV, which is four spacings of the lower half of the modes. The modes have Bose–Einstein statistics, and the structure is frozen at every temperature. Anharmonicity, the long free paths of sound waves, any electrons' heat and a film's interfaces are left out.", "known_error": "It usually reads low, and it failed its check on films. For about 55 bulk oxide glasses at room temperature, it gave a median 0.8 of the measured value, and 0.65 to 1.1 for eight in ten. About a quarter of those were measured as diffusivities, which we multiplied by our own heat capacities. For 19 oxide and nitride films the median was 0.8 too, but that range was 0.5 to 1.6, and it predicted the changes between one laboratory's films no better than assuming none. In–Zn and In–Ga–Zn oxides read 0.45 to 0.75, and no oxide of Hf or Zr could be checked. Other temperatures are nearly unchecked, and the cold values can be much lower still, as Si₃N₄'s was at 100 K.", "numerical_tests": "In tests on three to fourteen oxide cells each, other k-points, a higher cutoff or HSE06 moved the value at 300 K by under 2%. Twice the atoms moved Al₂O₃'s by 2%, and SiO₂'s by −1 ± 8%. VASP's force constants, with our own sum, agreed within 3% in two cells.", "at_300_k_w_per_m_k": 1.27, "its_standard_error_over_the_cells": 0.02, "by_cell_at_300_k_w_per_m_k": {"1": 1.19, "2": 1.32, "3": 1.31, "4": 1.26, "5": 1.31, "6": 1.22}, "thermal_diffusivity_at_300_k_mm2_per_s": 0.534, "by_temperature_w_per_m_k": {"100 K": 0.546, "150 K": 0.82, "200 K": 1.02, "250 K": 1.16, "300 K": 1.27, "400 K": 1.4, "500 K": 1.48, "600 K": 1.52}}, "minimum_thermal_conductivity": {"method": "Cahill and Pohl's formula, for comparison, with the speeds of sound from Voigt's averages of VASP's r²SCAN+rVV10 elastic constants. For those a learned potential proposed how the ions follow a strain.", "known_error": "For about 75 oxides and nitrides, the value at 300 K was a median 1.0 times the measured one, and 0.7 to 1.6 for eight in ten. Such cells' Young's moduli average about a fifth under the measured ones, so the speeds are probably a tenth low.", "longitudinal_and_transverse_speeds_km_per_s": [6.8, 3.93], "at_300_k_w_per_m_k": 1.3, "at_high_temperature_w_per_m_k": 1.6}, "thermodynamics": {"method": "Our harmonic sums over the same r²SCAN+rVV10 modes of our DFT code, at constant volume.", "known_error": "They weren't checked against measurements. They leave out anharmonicity, expansion, the glass transition and the configurational entropy.", "heat_capacity_j_per_g_k": {"100 K": 0.296, "150 K": 0.495, "200 K": 0.664, "250 K": 0.801, "300 K": 0.911, "400 K": 1.06, "500 K": 1.16, "600 K": 1.22}, "vibrational_entropy_at_300_k_j_per_k_and_mole_of_atoms": 14.5, "zero_point_energy_mev_per_atom": 89.7}, "vibrations": {"method": "Our sums over the same harmonic r²SCAN+rVV10 modes and Allen–Feldman diffusivities of our DFT code, with the cells pooled. A participation ratio is 1 where all atoms share a mode's energy equally.", "known_error": "They weren't checked against measurements. In four cells of various glasses, VASP's wavenumbers agreed within about 5 cm⁻¹ (root mean square). So small a cell describes the lowest band poorly, and overstates a localised mode's participation ratio.", "columns": ["per cent of the modes", "their mean diffusivity in mm²/s", "per cent of the conductivity at 300 K", "their mean participation ratio at Γ", "per cent of the infrared intensity at Γ, by the Born charges of every cell"], "by_wavenumber_per_cm": {"0 to 100": [3.8, 1.068, 11.5, 0.39, 0.6], "100 to 200": [12.5, 0.698, 24.0, 0.47, 2.5], "200 to 300": [14.8, 0.615, 23.3, 0.46, 5.3], "300 to 400": [14.5, 0.546, 18.1, 0.47, 8.5], "400 to 500": [12.3, 0.425, 10.4, 0.44, 10.8], "500 to 600": [9.7, 0.333, 5.4, 0.37, 9.6], "600 to 700": [9.4, 0.297, 3.8, 0.32, 12.5], "700 to 800": [6.7, 0.219, 1.6, 0.24, 13.1], "800 to 900": [6.3, 0.166, 0.9, 0.14, 15.4], "900 to 1000": [5.5, 0.181, 0.6, 0.13, 11.4], "1000 to 1100": [3.8, 0.212, 0.4, 0.09, 8.8], "1100 to 1200": [0.7, 0.133, 0.0, 0.05, 1.3], "1200 to 1300": [0.1, 0.054, 0.0, 0.02, 0.2]}}, "dielectric_response": {"method": "Perturbation theory in r²SCAN+rVV10 by our DFT code, on a shifted 2×2×2 mesh, with the ions' part from the harmonic modes at Γ. One soft mode can dominate that part in a cell, so these are medians over every cell.", "known_error": "These weren't themselves checked against measurements. In 356 oxide cells both constants were a median 2% above those of a method in VASP, whose static constant erred by about 25% against measured oxides. That one was 1.6 to 1.8 times too high for five of nine films with much La or Zr, and only 0.4 to 0.6 of the four highest measured constants, those of Nb₂O₅, SrTa₂O₆, LaLuO₃ and a bismuth borate.", "electronic_dielectric_constant": 2.55, "static_dielectric_constant": 8.02, "mean_born_charges_e": {"Al": 2.59, "Li": 1.05, "O": -1.73, "Si": 3.05}}, "run_times": ["r²SCAN+rVV10 relaxation, perturbation theory with a field and Allen–Feldman sums in our DFT code, 6 runs (100 to 103 atoms): 324 to 407 s each on 16 vCPUs (AMD EPYC)."]}